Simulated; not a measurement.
{"formula": "Sc2GeS", "space_group": "R-3m", "property": "plasma frequency and Fermi velocity", "method": {"name": "r²SCAN", "program": "The DFT code and BoltzTraP2 26.3.1", "known_error": "In our tests on 28 metals, its plasma frequencies missed the measured ones by 13% in the median and were mostly too high, most of all in the magnets Fe and FeSn, at 1.7 and 2.6 times the measured."}, "notes": ["BoltzTraP2 interpolated the bands from 663 irreducible k-points. The sums over the Fermi surface are at 300 K, without spin–orbit coupling. The plasma frequency is Drude's, unscreened. All electrons are taken to have one mean free path λ, which isn't calculated. Correlations that make electrons heavier are left out."], "structure": {"cell": {"a": 3.78, "c": 18.884}, "sites": [["Sc", "6c", 0, 0, 0.2502], ["Ge", "3a", 0, 0, 0], ["S", "3b", 0, 0, 0.5]], "relaxed_in": "r²SCAN", "starting_structure": "a calculated one from the Alexandria database"}, "values": {"plasma_frequency_eV": 2.92, "rms_fermi_velocity_1e5_m_per_s": 5.69, "resistivity_times_mean_free_path_1e-16_ohm_m2": 33.9, "lowest_plasma_frequency_eV": 2.55, "highest_plasma_frequency_eV": 3.09, "resistivity_times_mean_free_path_along_best_axis_1e-16_ohm_m2": 30.5, "resistivity_times_mean_free_path_along_worst_axis_1e-16_ohm_m2": 43.7}, "ground_state": {"method": "r²SCAN", "program": "dft", "energy_above_hull_meV_per_atom": 24, "magnetic_order": "none"}, "notes_on_the_results": {"notes": ["The plasma frequency is 3.09 eV in the ab plane and 2.55 along c, with a root mean square of 2.92.", "The resistivity times λ is 30.5 × 10⁻¹⁶ Ω m² in the ab plane and 43.7 along c, with a harmonic mean of 33.9."]}, "run_times": {"this_property": ["r²SCAN single point with band energies, 5 runs (4 atoms, 784 k-points): from 8 s (bands at 98 k-points) to 12 s (bands at 663 k-points) on 4 vCPUs (AMD EPYC), summing to 52 s.", "BoltzTraP2, band interpolation and Boltzmann transport, 3 runs (4 atoms, 4 bands): from 6 s (290 irreducible k-points) to 10 s (663 irreducible k-points) on 4 vCPUs (AMD EPYC), summing to 23 s.", "Together these used 5.0 vCPU-minutes."]}}